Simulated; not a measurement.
{"reaction": "AuMe3(CNMe) → AuMe3 + CNMe", "what": "Loss of CNMe from trimethyl(methyl isocyanide)gold as a neutral molecule, in the gas", "ligands": {"Me": "methyl", "CNMe": "methyl isocyanide"}, "about": "Each species is calculated as one uncharged molecule in vacuum, in its lowest form found, whatever its form in a real solid, liquid or vapour. Molecules are chosen to fill series, and some have never been made.", "series": ["Loss of L from AuMe3L as a neutral molecule, in the gas"], "method": {"program": "The DFT code, in Gaussian basis sets, with all electrons and scalar relativity (X2C).", "structures": "Shapes, conformers and spins were searched with the learned potential OrbMol-v2. The lowest few of each spin were then relaxed in PBE0-D3(BJ), which also gave the harmonic vibrations. That used x2c-TZVPPall on C and H, and the energies' basis on other atoms.", "energies": "Single points on those structures, each with a search for lower electronic states, in x2c-TZVPPall (quadruple zeta from K on) with added diffuse functions, and with no counterpoise correction. Open shells are unrestricted, and so is a singlet where that lowers it. Each species has the spin that is lowest in ωB97M-V, which is the main method. ωB97M(2) is a double hybrid. Its second-order term can fail badly for a partly filled d shell, above all in the first row.", "CCSD(T)": "On restricted Hartree–Fock orbitals, in x2c-TZVPPall, plus MP2's change on going to x2c-QZVPPall with added diffuse functions. Hf to Hg instead have cc-pwCVTZ-PP and cc-pwCVQZ-PP, with core potentials. The valence is correlated, with any shells just under it, and the rest is frozen. It isn't extrapolated to a complete basis.", "thermal_terms": "An ideal gas at 1 bar, of rigid rotors with PBE0-D3(BJ)'s unscaled harmonic vibrations. The entropy of modes under about 100 cm⁻¹ is damped by Grimme's formula. Only one conformer counts, so entropies and free energies of floppy molecules are rough. All the methods share these terms, and the spin–orbit shift.", "charges_and_bond_orders": "Intrinsic charges and spin populations come from the DFT code's own form of intrinsic atomic orbitals, and bond orders are Wiberg–Mayer indices in similar orbitals.", "spin_orbit_coupling": "Its shift is that of self-consistent two-component PBE0, in a triple-zeta basis with spin–orbit core potentials on heavy atoms. A light degenerate radical has its first-order lowering instead, and a free F, Cl or Br atom has its hydride's shift plus that lowering (an atom's from the DFT code's built-in PBE atom)."}, "check_against_measurements": "On 25 measured binding enthalpies of neutral ligands (mostly CO on transition metals, and amines and ethers on group 13), ωB97M-V is off by a mean of 13 kJ/mol (12%), and misses the marks that were set beforehand. Its changes between like molecules are 52% off, and 23 of the 27 clear ones have the right sign. The other methods' mean errors are PBE0-D3(BJ) 14% (a miss), r²SCAN-D4 17% (a miss), ωB97M(2) 27% (a miss), CCSD(T) 9.9% on 18. CCSD(T)'s leaves out 2 cases with a free Cu atom or opposed spins, withheld by a rule made after this check showed that such values can be far off.", "check_of_the_search": "Of 139 random reactions that were searched again, with 2.5 times the effort and other random starts, 0 of 263 species and 2 of 32 saddles came out over 4 kJ/mol lower. The largest fall in a barrier was 41 kJ/mol (13%). The reaction enthalpies moved by a mean of 0.1 kJ/mol (0.04%). That leaves out 1 whose repeat hadn't ended.", "products_less_reactants": {"enthalpy_at_298_K_kJ_per_mol": {"ωB97M-V": 133.0, "PBE0-D3(BJ)": 144.0, "r²SCAN-D4": 146.3, "ωB97M(2)": 143.4, "CCSD(T)": 133.3}, "agreement": "The 5 values agree on its sign. They span 13 kJ/mol, or 10% of ωB97M-V's.", "its_parts_kJ_per_mol": {"ωB97M-V electronic energy": 142.7, "spin–orbit shift": -0.4, "PBE0-D3(BJ) zero-point energy": -10.3, "heating to 298 K": 1.0}, "PBE0-D3(BJ)_entropy_at_298_K_J_per_mol_K": 156, "ωB97M-V_Gibbs_energy_at_1_bar_kJ_per_mol": {"298 K": 87, "500 K": 53, "700 K": 21}, "D3(BJ)_dispersion's_part_of_PBE0's_value_kJ_per_mol": 9.6}, "the_broken_bond_in_PBE0-D3(BJ)": {"ligand": "CNMe", "distances_Å": {"Au–C": 1.998}, "bond_order": 0.46, "relaxed_force_constant_N_per_m": 197, "ligand's_intrinsic_charge_e": 0.1, "ligand's_Bader_charge_e": 0.16, "electronic_energy_to_part_the_unrelaxed_fragments_kJ_per_mol": 166, "their_relaxation_afterwards_kJ_per_mol": {"the rest": -12, "the ligand": 0}}, "ceilings_on_the_rate": {"method": "A rough ceiling, as no path was searched: the equilibrium constant, times the rate at which the two products would rejoin if every collision of hard spheres 5 Å across did so, and at most kT/h. A barrier to rejoining, a change of spin or the need to line up makes the real rate lower, perhaps by powers of ten. It's the forward rate alone, in the high-pressure limit, so a small molecule at a reactor's pressure can be far slower, and a surface far faster. The rates aren't checked against measurements, and an error of 10 kJ/mol changes one 8-fold at 300 °C. The methods share their entropies, whose error can be tenfold too, and isn't in the spread.", "200 °C": {"log10_of_the_rate_per_s": {"ωB97M-V": 3.4, "PBE0-D3(BJ)": 2.2, "r²SCAN-D4": 2.0, "ωB97M(2)": 2.3, "CCSD(T)": 3.4}, "spread_across_methods_in_powers_of_ten": 1.5, "in_ωB97M-V": {"set_by": "the products' parting", "ΔH_kJ_per_mol": 131, "log10_of_the_prefactor_of_exp(−ΔH/RT)_per_s": 17.9}}, "300 °C": {"log10_of_the_rate_per_s": {"ωB97M-V": 6.0, "PBE0-D3(BJ)": 5.0, "r²SCAN-D4": 4.8, "ωB97M(2)": 5.0, "CCSD(T)": 6.0}, "spread_across_methods_in_powers_of_ten": 1.2, "in_ωB97M-V": {"set_by": "the products' parting", "ΔH_kJ_per_mol": 130, "log10_of_the_prefactor_of_exp(−ΔH/RT)_per_s": 17.8}}, "400 °C": {"log10_of_the_rate_per_s": {"ωB97M-V": 7.8, "PBE0-D3(BJ)": 6.9, "r²SCAN-D4": 6.8, "ωB97M(2)": 7.0, "CCSD(T)": 7.8}, "spread_across_methods_in_powers_of_ten": 1.0, "in_ωB97M-V": {"set_by": "the products' parting", "ΔH_kJ_per_mol": 129, "log10_of_the_prefactor_of_exp(−ΔH/RT)_per_s": 17.8}}}, "species": [{"species": "AuMe3(CNMe)", "name": "trimethyl(methyl isocyanide)gold", "formula": "C5H12AuN", "spin": "singlet", "spins_tried": ["singlet", "triplet"], "starts_relaxed": {"by the learned potential": 54, "by DFT, until clearly higher": 3}, "in_PBE0-D3(BJ)": {"bonds_to_the_centre": [{"ligand": "Me", "count": 2, "distances_Å": {"Au–C": 2.114}, "bond_order": 0.49, "relaxed_force_constant_N_per_m": 205, "ligand's_intrinsic_charge_e": -0.42}, {"ligand": "Me", "count": 1, "distances_Å": {"Au–C": 2.043}, "bond_order": 0.64, "relaxed_force_constant_N_per_m": 264, "ligand's_intrinsic_charge_e": -0.31}, {"ligand": "CNMe", "count": 1, "distances_Å": {"Au–C": 1.998}, "bond_order": 0.46, "relaxed_force_constant_N_per_m": 197, "ligand's_intrinsic_charge_e": 0.1}], "angles_degrees": {"C–Au–C": [87, 88, 92, 93, 175, 180]}, "centre's_charge_e": {"intrinsic": 1.05, "Bader": 0.5}, "dipole_moment_D": 6.75, "highest_filled_level_eV": -6.08, "orbital_gap_eV": 5.27, "zero_point_energy_kJ_per_mol": 411.5, "entropy_at_298_K_J_per_mol_K": 463, "strongest_harmonic_infrared_bands_[cm⁻¹,km/mol]": [[513, 58], [2337, 500], [3038, 104], [3123, 46], [3134, 87]], "atoms_Å": "Au 0.000 0.000 0.000; C 0.666 -1.380 -1.457; H -0.165 -2.020 -1.756; H 1.081 -0.907 -2.349; H 1.438 -2.010 -1.010; C -1.073 -1.530 0.826; H -2.044 -1.567 0.325; H -1.237 -1.366 1.890; H -0.570 -2.484 0.670; C -0.749 1.238 1.541; H -0.602 2.304 1.359; H -1.815 1.048 1.669; H -0.243 0.975 2.473; C 1.040 1.498 -0.815; N 1.640 2.367 -1.285; C 2.371 3.428 -1.853; H 3.426 3.314 -1.609; H 2.249 3.417 -2.936; H 2.009 4.377 -1.457"}}, {"species": "AuMe3", "name": "trimethylgold", "formula": "C3H9Au", "spin": "singlet", "spins_tried": ["singlet", "triplet"], "starts_relaxed": {"by the learned potential": 22, "by DFT, until clearly higher": 2}, "in_PBE0-D3(BJ)": {"bonds_to_the_centre": [{"ligand": "Me", "count": 2, "distances_Å": {"Au–C": 2.084}, "bond_order": 0.49, "relaxed_force_constant_N_per_m": 219, "ligand's_intrinsic_charge_e": -0.46}, {"ligand": "Me", "count": 1, "distances_Å": {"Au–C": 2.013}, "bond_order": 0.89, "relaxed_force_constant_N_per_m": 255, "ligand's_intrinsic_charge_e": 0.02}], "angles_degrees": {"C–Au–C": [90, 94, 176]}, "centre's_charge_e": {"intrinsic": 0.9, "Bader": 0.42}, "dipole_moment_D": 0.74, "highest_filled_level_eV": -6.49, "orbital_gap_eV": 3.96, "zero_point_energy_kJ_per_mol": 282.2, "entropy_at_298_K_J_per_mol_K": 374, "strongest_harmonic_infrared_bands_[cm⁻¹,km/mol]": [[505, 136], [3008, 46], [3087, 36], [3092, 36], [3118, 40]], "atoms_Å": "Au 0.000 0.000 0.000; C -0.907 1.196 1.446; H -0.396 1.160 2.411; H -0.978 2.241 1.136; H -1.928 0.822 1.597; C 1.737 0.982 0.265; H 1.510 2.037 0.142; H 2.047 0.755 1.282; H 2.440 0.614 -0.476; C 0.785 -1.257 -1.460; H 1.640 -1.835 -1.098; H 1.098 -0.709 -2.353; H 0.007 -1.970 -1.762"}}, {"species": "CNMe", "name": "methyl isocyanide", "formula": "C2H3N", "smiles": "[C-]#[N+]C", "spin": "singlet"}], "run_times": ["search over shapes, conformers and spins, with the learned potential OrbMol-v2, 3 runs (6 to 19 atoms): 15 to 107 s each on 4 vCPUs (AMD EPYC, Intel Xeon).", "PBE0-D3(BJ) relaxations and vibrations, in the DFT code, 2 runs (13 to 19 atoms): 143 to 323 s each on 8 vCPUs (AMD EPYC).", "single points in four functionals, with PBE0's charges and bond orders, in the DFT code, 2 runs (13 to 19 atoms): 111 to 285 s each on 8 vCPUs (AMD EPYC).", "PBE0-D3(BJ) relaxations and vibrations, in the DFT code (6 atoms): 20 s on 4 vCPUs (AMD EPYC).", "single points in four functionals, with PBE0's charges and bond orders, in the DFT code (6 atoms): 32 s on 4 vCPUs (AMD EPYC).", "PBE0 single points without and with spin–orbit coupling, in the DFT code (19 atoms): 13 s on 8 vCPUs (AMD EPYC).", "CCSD(T) in a triple-zeta basis, and MP2 in a quadruple-zeta one, in the DFT code (19 atoms): 428 s on 32 vCPUs (AMD EPYC).", "PBE0 single points without and with spin–orbit coupling, in the DFT code, 2 runs (6 to 13 atoms): 3 to 10 s each on 4 vCPUs (AMD EPYC).", "CCSD(T) in a triple-zeta basis, and MP2 in a quadruple-zeta one, in the DFT code (13 atoms): 94 s on 16 vCPUs (AMD EPYC).", "CCSD(T) in a triple-zeta basis, and MP2 in a quadruple-zeta one, in the DFT code (6 atoms): 10 s on 4 vCPUs (AMD EPYC).", "PBE0-D3(BJ) single points of the two unrelaxed fragments, in the DFT code (13 atoms): 15 s on 4 vCPUs (AMD EPYC)."]}